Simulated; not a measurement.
{"formula": "C19H17NO2", "space_group": "P-1", "property": "Bader charges", "method": {"name": "r²SCAN+rVV10, with Bader's analysis of the density", "program": "our DFT code", "known_error": "In our tests on over 100 crystals, our DFT code's and VASP's mean charges of an element differed by 0.01 e in the median, and by about 0.3 e at most, in perchlorates, where our DFT code's match a calculation with all the electrons."}, "notes": ["Sites are numbered by element in the order of the structure's list, and are given only where an element's atoms differ by 0.05 e or more.", "A Bader charge is not an oxidation state: in a salt it's usually smaller, and in an alloy it also counts how the atoms share the space.", "Our own script averages the atoms' charges, and gives any maximum of the density on a bond between two like atoms of a non-metal or metalloid to those atoms.", "The remaining notes are on the crystal's structure and ground state.", "In a crystal of molecules, the gap in r²SCAN+rVV10 was typically 35 to 45% narrower than by G₀W₀ in our tests."], "structure": {"cell": {"a": 8.077, "b": 8.491, "c": 10.333, "alpha": 90.22, "beta": 99.93, "gamma": 104.36}, "sites": [["C", "2i", -0.0007, 0.4267, 0.2355], ["C", "2i", 0.0168, 0.5428, 0.3355], ["C", "2i", 0.062, 0.1573, 0.2795], ["C", "2i", 0.0942, 0.3545, 0.6773], ["C", "2i", 0.1257, 0.5867, 0.8775], ["C", "2i", 0.1841, 0.9584, 0.167], ["C", "2i", 0.2165, 0.084, 0.2871], ["C", "2i", 0.2198, 0.3667, 0.7899], ["C", "2i", 0.2129, 0.0754, 0.0549], ["C", "2i", 0.2349, 0.4821, 0.8899], ["C", "2i", 0.2516, 0.0162, 0.4237], ["C", "2i", 0.2853, 0.3684, 0.2347], ["C", "2i", 0.3493, 0.1485, 0.5254], ["C", "2i", 0.346, 0.8958, 0.1795], ["C", "2i", 0.3657, 0.225, 0.2554], ["C", "2i", 0.3993, 0.1629, 0.1206], ["C", "2i", 0.4762, 0.2701, 0.4977], ["C", "2i", 0.4739, 0.0177, 0.1525], ["C", "2i", 0.4732, 0.7247, 0.6358], ["H", "2i", 0.0606, 0.8676, 0.1579], ["H", "2i", 0.0835, 0.2653, 0.5991], ["H", "2i", 0.1157, 0.5511, 0.4226], ["H", "2i", 0.1373, 0.6774, 0.955], ["H", "2i", 0.1292, 0.9514, 0.4513], ["H", "2i", 0.1243, 0.1549, 0.0393], ["H", "2i", 0.2081, 0.0122, 0.9618], ["H", "2i", 0.3073, 0.2874, 0.7997], ["H", "2i", 0.3165, 0.1388, 0.6229], ["H", "2i", 0.3318, 0.4918, 0.9783], ["H", "2i", 0.3282, 0.9272, 0.4184], ["H", "2i", 0.3551, 0.7775, 0.2139], ["H", "2i", 0.3906, 0.8085, 0.6419], ["H", "2i", 0.3895, 0.9785, 0.8363], ["H", "2i", 0.3974, 0.6039, 0.654], ["H", "2i", 0.4731, 0.2584, 0.0681], ["H", "2i", 0.4521, 0.6368, 0.4271], ["O", "2i", 0.0831, 0.911, 0.7042], ["O", "2i", 0.3563, 0.5049, 0.2088], ["N", "2i", 0.1123, 0.3204, 0.25]], "relaxed_in": "r²SCAN+rVV10", "starting_structure": "a measured one from the Crystallography Open Database"}, "values": {"mean_charges_e": {"C": 0.15, "H": 0.05, "O": -1.23, "N": -1.33}, "charges_of_unlike_sites_e": {"C1": 0.35, "C2": -0.02, "C3": 1.46, "C4": -0.03, "C5": -0.01, "C6": 0.01, "C7": 0.02, "C8": -0.03, "C9": 0.0, "C10": -0.03, "C11": 0.0, "C12": 1.46, "C13": -0.08, "C14": -0.1, "C15": 0.02, "C16": 0.02, "C17": -0.08, "C18": -0.09, "C19": 0.0, "H1": 0.04, "H2": 0.06, "H3": 0.07, "H4": 0.07, "H5": 0.03, "H6": -0.01, "H7": 0.03, "H8": 0.06, "H9": 0.06, "H10": 0.08, "H11": 0.05, "H12": 0.11, "H13": 0.05, "H14": 0.08, "H15": 0.04, "H16": 0.04, "H17": 0.06}, "mean_basin_volumes_Å3": {"C": 9.3, "H": 6.5, "O": 18.4, "N": 11.5}}, "ground_state": {"method": "r²SCAN+rVV10", "program": "our DFT code", "energy_above_hull_meV_per_atom": 196, "magnetic_order": "none"}, "run_times": {"this_property": ["Our DFT code, r²SCAN+rVV10 single point with Bader charges (78 atoms, 72 k-points): 27 s on 16 vCPUs (AMD EPYC)."]}}